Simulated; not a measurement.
{"formula": "Cu5In", "space_group": "C2/m", "property": "orbital make-up of the electronic states", "method": {"name": "r²SCAN, with Löwdin's projections of the states", "program": "our DFT code", "known_error": "In our tests on 61 crystals, our DFT code and VASP agreed within 0.05 eV on a centre and 1 point on a share nine times in ten, but another choice of orbitals often changes a share by 10 to 60% of itself, and typically moves a centre by 0.1 eV, or by 0.3 for an early metal's d and 0.7 for a metal's p."}, "notes": ["Our DFT code projects the states on free atoms' orbitals, made orthogonal by Löwdin's method, and our own script averages over energy, so counts and shares are approximate.", "A shell's centre is the mean energy of the middle 80% of its filled states, over all its element's atoms, and its marks are the means around their 10% and 90% points. Its count includes its share of the bonds, so a formally empty shell has one too.", "Energies are from the Fermi level, and states are counted down to −12 eV, or −17 for In 5s and In 5p. A shell may have gaps between its marks, so its centre is a mean and needn't be a level. Weight in a distant band can pull a mark far out, and the centre too.", "Densities of states are of both spins, and are converged to about 5%, except beside narrow peaks and in dips. Those at the Fermi level are averaged over about 0.1 eV, so beside a steep edge they take in its tail.", "These states are calculated without spin–orbit coupling, which would split In 5p."], "caution": "Some of these results are doubtful; see the notes after them.", "structure": {"cell": {"a": 8.33, "b": 3.694, "c": 5.354, "beta": 108.04}, "sites": [["Cu", "2a", 0, 0, 0], ["Cu", "4i", 0.3258, 0, 0.1516], ["Cu", "4i", 0.3349, 0, 0.6864], ["In", "2c", 0, 0, 0.5]], "relaxed_in": "r²SCAN", "starting_structure": "a calculated one from the Alexandria database"}, "values": {"filled_shells": {"Cu 3d": {"electrons_per_atom": 9.8, "centre_eV": -3.14, "lower_mark_eV": -4.5, "upper_mark_eV": -2.1}, "In 5s": {"electrons_per_atom": 1.3, "centre_eV": -6.55, "lower_mark_eV": -9.4, "upper_mark_eV": -1.2}, "In 5p": {"electrons_per_atom": 2.8, "centre_eV": -3.94, "lower_mark_eV": -7.2, "upper_mark_eV": -0.6}}, "states_at_the_fermi_level_per_eV_per_atom": 0.29, "mean_states_per_eV_per_atom_in_ranges_from_the_fermi_level": {"−1.5 to 0 eV": 0.34, "−0.3 to 0 eV": 0.31, "0 to 0.3 eV": 0.28, "0 to 1.5 eV": 0.25}, "shares_at_the_fermi_level_percent": {"Cu 3d": 27, "In 5p": 26, "In 5s": 6, "the rest": 41}, "states_at_the_fermi_level_per_eV_per_atom_of_its_element": {"Cu 3d": 0.094, "In 5s": 0.097, "In 5p": 0.45}}, "ground_state": {"method": "r²SCAN", "program": "our DFT code", "energy_above_hull_meV_per_atom": 39, "magnetic_order": "none"}, "notes_on_the_results": {"notes": ["Within 1.5 eV of the Fermi level the density of states, per eV and atom and averaged over about 0.1 eV, is highest (0.48) at the lower end of that range. Within 1.5 eV of the Fermi level it is lowest (0.21) at the upper end of that range.", "The rest of the states lies in shells that aren't named, such as most elements' outer s, or in no orbital, as between the atoms. At the Fermi level it is so large that the named shells are a poor description. Most metals' empty p shells aren't projected on, so their neighbours' counts and shares take in part of that weight."]}, "run_times": {"this_property": ["Our DFT code, r²SCAN single point with density of states (6 atoms, 847 k-points, 5,200-point k-mesh for the density of states): 38 s on 16 vCPUs (Intel Xeon)."]}}